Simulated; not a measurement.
{"formula": "SmScO3", "space_group": "Pnma", "property": "relaxed structure and ground state", "method": {"name": "PBE+D3", "program": "our DFT code", "in_general": "The crystal is relaxed with density functional theory in our DFT code, a plane-wave PAW code, using PBE+D3, with spin. That is PBE, a GGA functional, with the D3(BJ) correction for dispersion forces. DFT starts from a learned potential's guess (PET-MAD or PET-OMat) where that lies near the starting structure, and from the starting structure too where the guess goes far. A few collinear magnetic orders are tried wherever a moment survives, and the relaxation keeps the starting symmetry unless such an order lowers it. All this is at 0 K, for perfectly ordered crystals, without zero-point energy, spin–orbit coupling or a Hubbard U.", "caveats": ["Holding 4f in the core can leave false steps in formation energy against La and Lu, which keep it in the valence. We haven't measured them in PBE+D3. A frozen 4f shell overstates the lanthanides' contraction. In our r²SCAN tests against measured cells, insulators' volumes were typically 2% too large with Pr or Nd and 1 to 2% too small with Dy to Tm, against 0.5% too large with Y, La or Lu.", "Our PAW files hold the 4f electrons of Sm in the core, as those of a trivalent ion, so its 4f moments and levels are left out unless a method treats that shell by name."]}, "notes": ["Sm is calculated as trivalent, with its 4f electrons held in the core, so their moment and levels are left out. Its PAW file is pslibrary's, regenerated by Quantum ESPRESSO 7.5's atomic code with an added f projector that was set by agreement with VASP.", "Holding 4f in the core can leave false steps in formation energy against La and Lu, which keep it in the valence. We haven't measured them in PBE+D3. A frozen 4f shell overstates the lanthanides' contraction. In our r²SCAN tests against measured cells, insulators' volumes were typically 2% too large with Pr or Nd and 1 to 2% too small with Dy to Tm, against 0.5% too large with Y, La or Lu."], "values": {"volume_Å3_per_atom": 12.67, "density_g_per_cm3": 6.38, "formation_energy_eV_per_atom": -3.586, "band_gap_eV": 4.45, "least_direct_gap_eV": 4.45, "magnetic_order_without_4f_moments": "none"}, "structure": {"cell": {"a": 5.773, "b": 7.966, "c": 5.511}, "sites": [["Sm", "4c", 0.0602, 0.25, 0.4825], ["Sc", "4a", 0, 0, 0], ["O", "4c", 0.454, 0.25, 0.6173], ["O", "8d", 0.1971, 0.5614, 0.6951]], "relaxed_in": "PBE+D3", "starting_structure": "a measured one from the Crystallography Open Database", "before_relaxation": {"space_group": "Pnma", "cell": {"a": 5.762, "b": 7.967, "c": 5.534}, "sites": [["Sm", "4c", 0.0569, 0.25, 0.4854], ["Sc", "4a", 0, 0, 0], ["O", "4c", 0.4512, 0.25, 0.6118], ["O", "8d", 0.1944, 0.5606, 0.6986]]}}, "measured": ["Measured at an unlisted temperature: a = 5.762 Å, b = 7.967 Å and c = 5.534 Å (Liferovich and Mitchell, Journal of Solid State Chemistry 177, 2188, 2004; COD 1532830). The relaxed volume is 0.2% smaller. In the measured cell, the relaxed fractional coordinates put every atom within 0.04 Å of its measured place."], "notes_on_the_results": {"notes": ["Relaxed SmScO₃: space group Pnma, 20 atoms in the primitive cell, 12.67 Å³ per atom, 6.38 g/cm³", "Neighbours: Sm has 8 O at 2.29 to 2.86 Å [1 more O at 3.36 Å]. Sc has 6 O (2 at 2.09 and 4 at 2.11 Å) [ScO₆ octahedron]. O1 has 2 Sc at 2.11 Å and 2 Sm at 2.29 and 2.39 Å. O2 has 2 Sc at 2.09 and 2.11 Å (144° apart) and 3 Sm (1 at 2.33, 1 at 2.59 and 1 at 2.86 Å). The shortest Sm–Sc distance is 3.23 Å, Sm–Sm 3.86 Å and Sc–Sc 3.98 Å.", "Formation energy: −3.586 eV per atom, from rhombohedral Sm (space group R-3m), hcp Sc (space group P6_3/mmc) and O₂ molecules.", "Magnetism: no moments survive from a start with parallel spins. Sm's 4f moment is left out, since its 4f electrons are held in the core.", "Band gap (PBE+D3): 4.45 eV, direct, at Γ."]}, "run_times": {"this_calculation": ["Our DFT code, PBE+D3 single point, 2 runs (20 atoms): 9 s (36 k-points, spin-polarised) and 10 s (150 k-points) on 4 vCPUs (AMD EPYC).", "Our DFT code, PBE+D3 relaxation (20 atoms, 36 k-points, 7 steps): 29 s on 4 vCPUs (AMD EPYC).", "Our DFT code, PBE+D3 single point with band energies (20 atoms, 36 k-points, bands at 74 k-points): 6 s on 16 vCPUs (AMD EPYC).", "Our DFT code, PBE+D3 single point with band energies (20 atoms, 36 k-points, bands at 6 k-points): 7 s on 4 vCPUs (AMD EPYC).", "s-dftd3, D3 dispersion energies at several volumes (20 atoms): 1 s on 4 vCPUs (AMD EPYC).", "Together these used 5.3 vCPU-minutes."]}}